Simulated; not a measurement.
{"material": "amorphous Hf₄₃Al₃₂Ti₂₅ oxide", "family": "amorphous high-κ oxides", "design": {"base": "Hf", "second": "Al", "second_percent": 32, "third": "Ti", "third_percent": 25, "fourth": null, "fourth_percent": 0, "nitrogen": 0}, "nominal_atomic_percent": {"Al": 11.27, "Hf": 15.14, "O": 64.79, "Ti": 8.8}, "method": "One cell of this glass, which learned potentials quenched from the melt and DFT then relaxed. One cell's values scatter about the glass's. Springs kept the hot anions from pairing. So fast a quench leaves more disorder than a real glass has, and the composition may really crystallise or unmix. VASP then calculated the cells in r²SCAN+rVV10 at one k-point, without spin. A cell counts as relaxed if no force is over 0.15 eV/Å. A learned potential proposes how the ions follow a strain or a field, and directions in which it slides are pinned. That can leave one cell's modulus a fifth too high. The moduli are Voigt's averages, an upper bound. Neighbours are counted within 1.32 times the cation's usual distance to its three nearest anions, and their means are over the cations. The mean bond length averages each kind of bond's median. The formation energy is from the elements' crystals and molecules, whose runs had their own cutoff and k-meshes, with no correction. The electrons' responses are plain r²SCAN's. The spectrum is of independent electrons on a finer mesh, with the empty bands raised by HSE06's shift. Tauc's line is fitted where α is 30,000 to 200,000 per cm, and no gap is given where it ends well below the cells' lowest transitions. The index is at 633 nm, from ε∞ in a finite field, with that spectrum's dispersion.", "check_against_measurements": {"summary": "Against measurements on dense films and bulk glasses of oxides and oxynitrides, this method's mean error, and its root-mean-square error in a change, were: density 1% low and 5% (45 cases); Young's modulus 18% low and 21% (29 cases); index 1% high and 3% (34 cases); dielectric constant κ 3% low and 37% (76 cases); Tauc gap 13% low and 23% (31 cases, and 1 with no value). Over amorphous materials of all sorts, they were 1% high and 2% for 50 bond lengths, and 1% high and 13% for 53 coordination numbers. No formation energy or thermal conductivity was compared.", "properties": {"density": {"bar": "met", "least_change_taken_as_resolved": "12%"}, "Young's modulus": {"bar": "missed, with an error in a change of 21% (23% among films), against a bar of 11% and 64% for predicting no change", "least_change_taken_as_resolved": "26%"}, "refractive index": {"bar": "missed, with an error in a change of 4.1% among films, against a bar of 3.5% and 19% for predicting no change", "least_change_taken_as_resolved": "7%"}, "dielectric constant κ": {"bar": "missed, with an error in a change of 37% (45% among films), against a bar of 15% and 90% for predicting no change", "least_change_taken_as_resolved": "57%"}, "Tauc gap": {"bar": "missed, with an error in a change of 23%, against a bar of 9% and 39% for predicting no change", "least_change_taken_as_resolved": "26%"}, "mean bond length": {"bar": "missed, with an error in a change of 2.7% among films, against a bar of 2% and 22% for predicting no change", "least_change_taken_as_resolved": "4%"}, "mean coordination number": {"bar": "missed, with an error in a change of 13% (15% among films), against a bar of 10% and 69% for predicting no change", "least_change_taken_as_resolved": "17%"}}}, "atoms_in_the_cell": {"Al": 10, "Hf": 15, "O": 63, "Ti": 9}, "density_g_per_cm3": 6.766, "youngs_modulus_gpa": 160.278, "mean_coordination": 5.824, "mean_bond_length_angstrom": 1.995, "formation_energy_ev_per_atom": -3.484, "static_dielectric_constant": 19.983, "refractive_index": 2.121, "tauc_gap_ev": 4.293, "bulk_modulus_gpa": 142.715, "shear_modulus_gpa": 61.043, "electronic_dielectric_constant": 4.339, "hse06_gap_between_levels_at_gamma_ev": 4.343, "failures": [], "structure_from_the_learned_potential": {"cubic_cell_side_angstrom": 10.27, "positions_angstrom": {"Al": [[1.178, 1.921, 9.207], [4.296, 2.276, 2.248], [8.018, 2.102, 9.562], [4.427, 1.727, 5.572], [5.651, 4.67, 9.596], [4.645, 2.13, 9.331], [1.909, 5.678, 5.396], [4.8, 9.515, 2.646], [3.15, 3.874, 7.762], [9.06, 4.265, 4.175]], "Hf": [[1.826, 4.877, 1.039], [3.782, 8.214, 5.506], [10.104, 1.867, 1.68], [6.864, 10.213, 6.945], [4.137, 4.872, 3.444], [3.952, 7.367, 0.515], [7.412, 9.426, 1.183], [9.609, 9.702, 9.127], [6.826, 7.235, 4.371], [8.966, 9.609, 3.997], [6.81, 3.227, 7.124], [10.07, 3.886, 6.985], [1.245, 0.379, 6.065], [8.741, 5.693, 9.261], [9.698, 6.899, 2.0]], "O": [[5.994, 5.594, 3.554], [7.587, 3.313, 3.51], [5.47, 3.706, 1.728], [5.25, 0.867, 8.242], [5.505, 8.673, 1.187], [3.661, 5.806, 1.72], [2.908, 1.286, 9.225], [8.559, 5.498, 2.922], [3.732, 7.588, 7.558], [7.325, 9.225, 5.184], [1.322, 0.332, 0.979], [2.349, 6.337, 9.8], [2.383, 9.281, 4.523], [8.613, 9.224, 7.53], [1.126, 3.043, 0.458], [7.951, 8.124, 2.835], [7.882, 1.604, 7.721], [4.797, 10.07, 6.028], [3.294, 6.452, 4.54], [0.625, 0.622, 7.978], [6.293, 1.725, 5.769], [6.289, 0.356, 2.733], [6.325, 2.933, 9.309], [2.519, 5.354, 7.107], [1.48, 3.234, 8.038], [0.537, 8.148, 8.478], [1.09, 5.909, 2.532], [7.809, 6.962, 8.033], [5.889, 8.803, 8.114], [8.239, 2.867, 1.03], [8.68, 3.784, 8.565], [1.273, 7.221, 6.158], [10.133, 5.696, 0.383], [9.754, 1.456, 9.858], [8.918, 8.206, 0.357], [5.666, 7.054, 6.018], [3.98, 3.865, 9.368], [10.13, 5.803, 7.697], [0.329, 4.773, 5.157], [0.27, 8.537, 2.91], [4.609, 1.457, 0.683], [5.086, 8.352, 3.898], [7.638, 0.254, 9.854], [2.709, 4.12, 4.808], [10.144, 9.271, 5.583], [2.624, 9.608, 7.013], [4.443, 2.995, 6.892], [7.186, 5.253, 0.28], [8.871, 0.278, 2.077], [3.548, 0.591, 2.569], [0.843, 0.958, 3.46], [2.888, 3.419, 2.386], [3.405, 9.051, 9.672], [0.383, 2.299, 5.767], [8.271, 3.974, 5.89], [2.697, 1.585, 5.216], [5.209, 6.45, 9.571], [3.045, 8.708, 1.854], [4.917, 2.522, 3.939], [8.479, 1.177, 4.55], [8.665, 6.967, 5.375], [6.107, 4.983, 7.845], [10.254, 3.303, 3.131]], "Ti": [[5.976, 6.938, 7.816], [4.119, 9.695, 8.038], [7.199, 4.216, 1.891], [1.739, 9.65, 2.907], [6.899, 1.685, 3.952], [3.094, 0.217, 0.58], [1.978, 7.002, 8.019], [1.455, 2.845, 4.341], [9.646, 7.643, 6.692]]}}, "structure_relaxed_by_dft": {"cubic_cell_side_angstrom": 10.248, "positions_angstrom": {"Al": [[1.201, 1.937, 9.204], [4.266, 2.274, 2.225], [8.013, 2.149, 9.551], [4.395, 1.75, 5.563], [5.653, 4.678, 9.601], [4.635, 2.133, 9.299], [1.884, 5.625, 5.436], [4.787, 9.493, 2.608], [3.137, 3.925, 7.758], [9.013, 4.258, 4.199]], "Hf": [[1.828, 4.906, 1.0], [3.83, 8.132, 5.459], [10.062, 1.888, 1.671], [6.903, 10.214, 6.908], [4.085, 4.83, 3.431], [3.946, 7.355, 0.503], [7.402, 9.409, 1.164], [9.59, 9.702, 9.138], [6.838, 7.179, 4.296], [8.954, 9.589, 3.987], [6.727, 3.215, 7.112], [9.965, 3.796, 7.018], [1.282, 0.288, 6.118], [8.745, 5.742, 9.241], [9.695, 6.883, 2.012]], "O": [[5.967, 5.544, 3.481], [7.542, 3.319, 3.516], [5.441, 3.69, 1.694], [5.263, 0.885, 8.188], [5.505, 8.658, 1.165], [3.644, 5.805, 1.71], [2.925, 1.309, 9.185], [8.529, 5.517, 2.968], [3.93, 7.541, 7.518], [7.296, 9.2, 5.154], [1.309, 0.34, 0.938], [2.37, 6.405, 9.737], [2.4, 9.251, 4.536], [8.626, 9.255, 7.508], [1.133, 3.059, 0.459], [7.953, 8.117, 2.807], [7.898, 1.651, 7.68], [4.713, 10.047, 6.033], [3.257, 6.402, 4.538], [0.698, 0.584, 8.02], [6.251, 1.705, 5.742], [6.266, 0.358, 2.717], [6.304, 2.936, 9.286], [2.556, 5.432, 7.129], [1.476, 3.25, 8.013], [0.476, 8.09, 8.486], [1.09, 5.88, 2.549], [7.813, 6.997, 7.996], [5.946, 8.822, 8.075], [8.217, 2.866, 1.058], [8.65, 3.788, 8.631], [1.222, 7.168, 6.17], [10.157, 5.721, 0.374], [9.742, 1.496, 9.822], [8.883, 8.17, 0.344], [5.712, 6.994, 5.954], [3.973, 3.883, 9.359], [10.005, 5.735, 7.619], [0.323, 4.672, 5.191], [0.283, 8.535, 2.885], [4.594, 1.444, 0.669], [5.088, 8.316, 3.851], [7.648, 0.283, 9.825], [2.676, 4.069, 4.83], [10.125, 9.252, 5.568], [2.542, 9.279, 7.077], [4.441, 3.035, 6.88], [7.194, 5.243, 0.294], [8.857, 0.285, 2.071], [3.53, 0.593, 2.556], [0.858, 0.97, 3.439], [2.876, 3.431, 2.354], [3.428, 9.041, 9.617], [0.332, 2.202, 5.801], [8.201, 3.958, 5.884], [2.67, 1.545, 5.297], [5.244, 6.457, 9.567], [3.05, 8.699, 1.839], [4.866, 2.534, 3.926], [8.442, 1.178, 4.545], [8.644, 6.953, 5.335], [6.119, 4.997, 7.844], [10.188, 3.283, 3.163]], "Ti": [[5.956, 6.922, 7.777], [4.183, 9.644, 7.97], [7.146, 4.245, 1.914], [1.761, 9.639, 2.925], [6.87, 1.684, 3.93], [3.077, 0.215, 0.554], [2.052, 7.182, 7.953], [1.375, 2.811, 4.401], [9.567, 7.595, 6.711]]}}, "run_times": ["melt and quench on the learned potential PET-MAD-S 1.6 (with VASP's single points, to correct its pressure), 6 runs (97 to 102 atoms): 10,773 to 11,906 s each on 4 vCPUs (AMD EPYC).", "r²SCAN+rVV10 relaxation in VASP, 6 runs (97 to 102 atoms): 352 to 3,327 s each on 16 vCPUs (AMD EPYC, Intel Xeon).", "r²SCAN response to a field in VASP, 4 runs (97 to 102 atoms): 1,073 to 1,640 s each on 16 vCPUs (AMD EPYC).", "r²SCAN+rVV10 force constants in VASP, 4 runs (97 to 102 atoms): 904 to 1,972 s each on 16 vCPUs (AMD EPYC).", "r²SCAN+rVV10 elastic constants in VASP, 5 runs (97 to 102 atoms): 872 to 1,886 s each on 16 vCPUs (AMD EPYC, Intel Xeon).", "HSE06 levels in VASP, 4 runs (97 to 102 atoms): 169 to 393 s each on 16 vCPUs (AMD EPYC, Intel Xeon).", "r²SCAN optical spectrum in VASP, 4 runs (97 to 102 atoms): 404 to 990 s each on 16 vCPUs (AMD EPYC, Intel Xeon).", "r²SCAN+rVV10 elastic constants in VASP, with no result: 3,796 s on 16 vCPUs (AMD EPYC)."]}